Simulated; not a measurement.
{"property": "how strain changes a hop's barrier", "host": "fcc Pt", "formula": "Pt", "defect": "Zr on a site of Pt paired with a vacancy of Pt", "symbol": "Zr_Pt–v_Pt", "method": "Plane-wave PAW DFT, in a supercell of 108 sites with 4×4×4 k-points, Methfessel–Paxton smearing of 0.2 eV and the defect's own symmetry, at 0 K and without vibrations, dispersion or spin–orbit coupling. The starts are the lowest form and the highest saddle of the lowest path for long-range travel that a search with elastic bands had found in r²SCAN, without strain and with an older build. That path keeps the vacancy within 4.0 Å of the guest. PBEsol relaxed the atoms to 0.005 eV/Å without strain, and to 0.01 at each strain of the series. The saddle, to twice those forces, came from a minimum-mode search on 2×2×2 k-points that tested its curvature and order once but not its ends, and was mostly followed by relaxations across that mode and our own Newton steps along it. r²SCAN and RPBE each moved the atoms again, without strain. Each method has its own lattice and elastic constants, and its cutoff's middle is 390 eV in PBEsol, 570 eV in r²SCAN and 390 eV in RPBE. Each relaxed cell was searched for lower electronic states of that symmetry. A strained one starts from the unstrained structure and magnetic order, so another form may come lower under strain. Dipoles come from the stress less the perfect supercell's, averaged over the defect's own symmetry.", "known_error": "This kind missed its check against measurements. The main methods missed five measured migration volumes, all small and four of them in metals, by 93% of their mean size on average, and one in its sign. PBEsol came within 15% on average of ten activation volumes of diffusion in Cu, Ag, Au and Al, but those are mostly the vacancy's formation. Five interstitials' anisotropies at rest in bcc metals came within 4% on average, though four were measured only as one range. No compound or saddle's anisotropy was checked. The k-mesh suits the barrier and the migration volume, in which its error mostly cancels, but is coarse for each state's own relaxation volume and dipole. ", "definitions": "Strain and stress are positive in tension. The conventional cell's a lies along x and its b in the plane of x and y, and tensors are listed as xx, yy, zz, yz, xz and xy. The elastic dipole is minus the formation energy's slope in the strain, with the atoms' chemical potentials fixed. The relaxation volume is that energy's slope in the pressure, where 1 Å³ is 6.24 meV/GPa. It's the crystal's change of volume at a fixed number of sites. An atom's listed neighbours are only its nearest, and may leave out bonds that are over about a tenth longer. So these volumes and the series leave out the new site that a vacancy's atom may take elsewhere, which its formation volume and enthalpy would include. The barrier is the saddle's energy over the lowest form's, which needn't lie beside it, and leaves out the defect's formation. The migration dipole is the saddle's less the mean over the lowest form's orientations, and a positive migration volume means that pressure raises the barrier. Under biaxial strain the crystal is a film on the named plane with a free face, and under uniaxial stress a bar along the named direction with free sides, both by linear elasticity. Slopes are for the printed orientation under each equivalent plane or direction. The series takes at each sign the one that lowers the energy most, as if the defect could turn, and does so for the form and the saddle separately, so it gives the easiest copy of this hop, which needn't be enough for long-range travel. The barrier's slopes hold only while a strain splits the lowest form's orientations by less than kT.", "notes": ["Another form lay within 0.15 eV of the lowest, and could fall below it under strain.", "r²SCAN has no value for the lowest form, since the perfect supercell fell into another electronic state.", "r²SCAN has no value for the saddle, since the perfect supercell fell into another electronic state."], "host_crystal": {"space_group": "Fm-3m", "a_b_c_Å": {"PBEsol": [3.918, 3.918, 3.918], "r²SCAN": [3.94, 3.94, 3.94], "RPBE": [3.992, 3.992, 3.992]}, "volume_per_atom_Å3": {"PBEsol": 15.03, "r²SCAN": 15.29, "RPBE": 15.91}, "bulk_modulus_GPa": {"PBEsol": 288, "r²SCAN": 272, "RPBE": 231}, "elastic_constants_in_PBEsol_GPa": {"C11": 359, "C12": 253, "C44": 76}}, "lowest_form": {"structure_in_PBEsol": {"point_group_within_0.04_Å": "4mm", "in_words": "One Zr has 12 Pt at 2.75 to 2.77 Å, and lies on a site of Pt, which in the perfect crystal has 12 neighbours at a mean 2.77 Å. A site of Pt, which in the perfect crystal has 12 neighbours at a mean 2.77 Å, is empty, with 12 Pt at 2.70 Å from its middle.", "nearest_atoms_Å": ["Zr 1.96 0.00 0.00", "Pt -0.05 1.91 0.00", "Pt -0.05 0.00 1.91", "Pt -0.05 -1.91 0.00", "Pt -0.05 0.00 -1.91", "Pt -3.86 1.91 0.00", "Pt -3.86 0.00 1.91", "Pt -1.96 1.91 1.91", "Pt -3.86 -1.91 0.00", "Pt -1.96 -1.91 1.91", "Pt -3.86 0.00 -1.91", "Pt -1.96 1.91 -1.91", "Pt -1.96 -1.91 -1.91", "Pt 1.94 1.95 1.95", "Pt 1.94 -1.95 1.95", "Pt 1.94 1.95 -1.95", "Pt 1.94 -1.95 -1.95", "Pt 3.91 1.96 0.00", "Pt 3.91 0.00 1.96", "Pt 3.91 -1.96 0.00"]}, "Bader_charges_and_volumes_in_PBEsol": "Zr +1.79 e and 10.9 Å³", "elastic_dipole_eV": {"PBEsol": [-5.1, -4.8, -4.8, 0.0, 0.0, 0.0], "RPBE": [-4.0, -3.6, -3.6, 0.0, 0.0, 0.0]}, "relaxation_volume_Å3": {"PBEsol": -2.7, "RPBE": -2.6}}, "saddle": {"structure_in_PBEsol": {"point_group_within_0.04_Å": "mmm", "in_words": "One Zr lies between the sites, with 4 Pt at 2.57 Å. A site of Pt, which in the perfect crystal has 12 neighbours at a mean 2.77 Å, is empty, with 7 Pt at 2.62 to 2.72 Å and 4 Pt at 2.92 Å from its middle. A second has the same distances.", "nearest_atoms_Å": ["Zr 0.00 0.00 0.00", "Pt 0.99 -0.99 2.15", "Pt -0.99 0.99 2.15", "Pt 0.99 -0.99 -2.15", "Pt -0.99 0.99 -2.15", "Pt -2.81 0.90 0.00", "Pt -0.90 2.81 0.00", "Pt 2.81 -0.90 0.00", "Pt 0.90 -2.81 0.00", "Pt 2.85 2.85 0.00", "Pt -2.85 -2.85 0.00", "Pt -2.87 -0.96 1.95", "Pt 0.96 2.87 1.95", "Pt 2.87 0.96 1.95", "Pt -0.96 -2.87 1.95", "Pt -2.87 -0.96 -1.95", "Pt 0.96 2.87 -1.95", "Pt 2.87 0.96 -1.95", "Pt -0.96 -2.87 -1.95"]}, "Bader_charges_and_volumes_in_PBEsol": "Zr +1.87 e and 12.7 Å³", "elastic_dipole_eV": {"PBEsol": [-4.3, -4.3, 5.4, 0.0, 0.0, -1.9], "RPBE": [-3.3, -3.3, 4.8, 0.0, 0.0, -1.3]}, "relaxation_volume_Å3": {"PBEsol": -0.6, "RPBE": -0.4}}, "hop": {"largest_moves_between_its_ends": "Zr by (1.8, 1.8, 0.0) Å", "barrier_eV": {"PBEsol": 1.49, "RPBE": 1.34}, "migration_dipole_eV": {"PBEsol": [0.6, 0.6, 10.3, 0.0, 0.0, -1.9], "RPBE": [0.5, 0.5, 8.6, 0.0, 0.0, -1.3]}, "migration_volume_Å3": {"PBEsol": 2.1, "RPBE": 2.2}, "slopes_of_the_barrier": {"meV_per_%_of_biaxial_strain": {"(1 1 1), (1 1 -1)": {"PBEsol": -57, "RPBE": -44}, "(1 -1 -1), (1 -1 1)": {"PBEsol": -2, "RPBE": -3}}, "meV_per_%_of_strain_under_uniaxial_stress": {"[1 0 0], [0 1 0]": {"PBEsol": 39, "RPBE": 33}, "[0 0 1]": {"PBEsol": -98, "RPBE": -82}}}, "classical_rates_with_an_assumed_prefactor_of_1e13_per_s": {"at_400_°C": {"log10_of_hops_per_s": {"PBEsol": 1.9, "RPBE": 2.9}, "factor_at_1_GPa_of_pressure": {"PBEsol": 0.8, "RPBE": 0.79}, "range_of_the_methods_in_decades": 1.1}}}, "agreement_of_the_methods": "Each of the defect's volumes and slopes has 2 methods. Of the 5 that aren't close to zero, they agree on every sign, and their range is a median 16% of the largest size.", "series_in_PBEsol": {"hydrostatic_pressure": {"volume_change_%": [-1.5, 0.0, 1.5], "pressure_GPa": [4.5, 0.0, -4.13], "lowest_form": {"mean_distance_from_Zr_to_its_12_nearest_Pt_Å": [2.749, 2.763, 2.777], "mean_distance_from_an_empty_site_of_Pt_to_its_neighbours_Å": [2.684, 2.7, 2.716]}, "saddle": {"mean_distance_from_Zr_to_its_4_nearest_Pt_Å": [2.555, 2.568, 2.583], "mean_distance_from_an_empty_site_of_Pt_to_its_neighbours_less_any_that_has_left_its_site_Å": [2.751, 2.766, 2.782]}, "barrier_eV": [1.547, 1.489, 1.433]}, "biaxial_strain_on_(1 1 1)_unless_another_is_named": {"strain_%": [-2.0, -1.0, 0.0, 1.0, 2.0], "stress_GPa": [-8.05, -3.65, 0.0, 3.17, 6.1], "volume_change_per_unit_strain": 0.78, "lowest_form": {"mean_distance_from_Zr_to_its_12_nearest_Pt_Å": [2.748, 2.755, 2.763, 2.77, 2.777], "mean_distance_from_an_empty_site_of_Pt_to_its_neighbours_Å": [2.683, 2.691, 2.7, 2.708, 2.716]}, "saddle": {"plane": ["(1 -1 -1)", "(1 -1 -1)", null, "(1 1 1)", "(1 1 1)"], "mean_distance_from_Zr_to_its_4_nearest_Pt_Å": [2.562, 2.564, 2.568, 2.579, 2.593], "mean_distance_from_an_empty_site_of_Pt_to_its_neighbours_less_any_that_has_left_its_site_Å": [2.752, 2.759, 2.766, 2.775, 2.785]}, "barrier_eV": [1.429, 1.476, 1.489, 1.409, 1.284]}, "uniaxial_stress_along_[1 0 0]_unless_another_is_named": {"strain_%": [-1.0, 0.0, 1.0], "stress_GPa": [-1.44, 0.0, 1.56], "volume_change_per_unit_strain": 0.17, "lowest_form": {"direction": ["[1 0 0]", null, "[0 1 0]"], "mean_distance_from_Zr_to_its_12_nearest_Pt_Å": [2.761, 2.763, 2.764], "mean_distance_from_an_empty_site_of_Pt_to_its_neighbours_Å": [2.698, 2.7, 2.702]}, "saddle": {"direction": ["[1 0 0]", null, "[0 0 1]"], "mean_distance_from_Zr_to_its_4_nearest_Pt_Å": [2.57, 2.568, 2.577], "mean_distance_from_an_empty_site_of_Pt_to_its_neighbours_less_any_that_has_left_its_site_Å": [2.764, 2.766, 2.768]}, "barrier_eV": [1.449, 1.489, 1.389]}}, "run_times": ["PBEsol relaxation and search for lower states of the perfect supercell, in the DFT code (108 atoms): 98 s on 32 vCPUs (AMD EPYC).", "PBEsol relaxation and search for lower states, in the DFT code (107 atoms): 677 s on 32 vCPUs (Intel Xeon).", "PBEsol relaxations and searches for lower states under strain of the perfect supercell, in the DFT code, 6 runs (108 atoms): 255 to 573 s each on 32 vCPUs (AMD EPYC, AMD EPYC 9755).", "PBEsol relaxations and searches for lower states under strain, in the DFT code, 3 runs (107 atoms): 649 to 2,783 s each on 32 vCPUs (AMD EPYC 9755, Intel Xeon).", "PBEsol saddle search, in the DFT code (107 atoms): 1,716 s on 32 vCPUs (Intel Xeon).", "PBEsol saddle search and search for lower states, in the DFT code (107 atoms): 438 s on 32 vCPUs (AMD EPYC 9755).", "PBEsol saddle searches and searches for lower states under strain, in the DFT code, 3 runs (107 atoms): 470 to 2,102 s each on 32 vCPUs (AMD EPYC, Intel Xeon).", "r²SCAN relaxation and search for lower states of the perfect supercell, in the DFT code (108 atoms): 297 s on 32 vCPUs (AMD EPYC).", "r²SCAN relaxation and search for lower states, in the DFT code (107 atoms): 1,910 s on 32 vCPUs (Intel Xeon).", "r²SCAN saddle search and search for lower states, in the DFT code (107 atoms): 3,222 s on 32 vCPUs (Intel Xeon).", "RPBE relaxation and search for lower states of the perfect supercell, in the DFT code (108 atoms): 120 s on 32 vCPUs (AMD EPYC).", "RPBE relaxation and search for lower states, in the DFT code (107 atoms): 1,283 s on 32 vCPUs (Intel Xeon).", "RPBE saddle search and search for lower states, in the DFT code (107 atoms): 441 s on 32 vCPUs (Intel Xeon)."]}